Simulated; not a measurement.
{"formula": "YCoPdGe2", "space_group": "I-4m2", "property": "relaxed structure and formation energy", "method": {"name": "r²SCAN", "program": "dft", "known_error": "On magnetic metals in our tests, it missed measured formation enthalpies by 0.08 eV per atom and volumes by 2% on average. Its competing phases and elements may have used any of our builds. Put on one zero, their energies agreed within 0.13 meV per atom in nine of ten, but about one magnetic run in fifty ended in another state."}, "notes": ["A learned potential took the relaxation's first steps, and DFT finished it. No distortion of lower symmetry was looked for, except any that an order of spins or orbitals brings, so the crystal may be unstable against one.", "The hull is built from a list of measured and predicted phases of these elements, in the same method. Most of those were relaxed by a learned potential and then loosely by DFT, which in a few left the potential's cell as it was.", "In our tests the cohesive energies of 22 transition metals missed by 0.4 eV per atom on average, and a compound carries its elements' errors in proportion.", "The states at the Fermi level are averaged over about 0.1 eV.", "Our list of phases has no other structure of this formula, so none was compared.", "r²SCAN puts the magnetic metals Cr, Fe and Co too low in energy beside many of their compounds, so one that has been made can seem unstable, most of all where that element is among its competing phases. In our tests, the formation energies of CoSb, Co₂P, Zr₂Co, HfCo₂, FeGe, FeSi and Cr₃Si lay about 0.1 to 0.2 eV per atom above measured ones, but those of Pt's alloys with Cr or Fe (CrPt₃, FePt, FePt₃ and Fe₃Pt) lay about as far below.", "r²SCAN can give a metal moments that are too large, or that the real one lacks, and can choose the wrong order."], "values": {"formation_energy_eV_per_atom": -0.688, "energy_above_hull_meV_per_atom": 9, "cohesive_energy_eV_per_atom": 4.83, "band_gap_eV": 0.0, "states_at_fermi_level_per_eV_per_atom": 0.37, "unenhanced_sommerfeld_coefficient_mJ_per_K2_per_mol_of_atoms": 0.88, "density_g_per_cm3": 7.71, "volume_Å3_per_atom": 17.21, "magnetic_order": "antiferromagnetic", "kind_of_order_is_decided_in_this_method": true, "net_moment_μB_per_formula_unit": 0.0, "dimensions_of_bonding": 3, "is_polar": false, "nearest_neighbours_Å": {"Co–Ge": 2.43, "Pd–Ge": 2.43, "Y–Ge": 3.17}, "neighbours": {"Y": "8 Ge at 3.17 Å, 4 Co at 3.27 Å and 4 Pd at 3.27 Å", "Co": "4 Ge at 2.43 Å, 4 Pd at 2.91 Å and 4 Y at 3.27 Å", "Pd": "4 Ge at 2.43 Å, 4 Co at 2.91 Å and 4 Y at 3.27 Å", "Ge": "2 Co at 2.43 Å, 2 Pd at 2.43 Å, 1 Ge at 2.48 Å and 4 Y at 3.17 Å"}, "lowest_mixture_of_other_formulas": [{"formula": "YCo2Ge2", "space_group": "I4/mmm", "share_of_atoms": 0.5, "formation_energy_eV_per_atom": -0.557, "structure_is_from": "the Materials Project"}, {"formula": "YPd2Ge2", "space_group": "I4/mmm", "share_of_atoms": 0.5, "formation_energy_eV_per_atom": -0.837, "structure_is_by_analogy": true}], "energy_above_that_mixture_meV_per_atom": 9}, "structure": {"cell": {"a": 4.118, "c": 10.15}, "sites": [["Y", "2a", 0, 0, 0], ["Co", "2c", 0, 0.5, 0.25], ["Pd", "2d", 0, 0.5, 0.75], ["Ge", "4e", 0, 0, 0.3776]], "relaxed_in": "r²SCAN", "before_relaxation": {"source": "a calculated one from the Alexandria database", "space_group": "I-4m2", "cell": {"a": 4.121, "c": 10.233}, "sites": [["Y", "2a", 0, 0, 0], ["Co", "2c", 0, 0.5, 0.25], ["Pd", "2d", 0, 0.5, 0.75], ["Ge", "4e", 0, 0, 0.3779]]}}, "notes_on_the_results": {"notes": ["The formation energy is relative to hcp Y (ferromagnetic in r²SCAN, unlike the real metal; the moments lower that metal by about 40 meV per Y atom), ferromagnetic fcc Co (lower in r²SCAN than its usual form), fcc Pd (ferromagnetic in r²SCAN, unlike the real metal; the moments lower that metal by about 10 meV per Pd atom) and diamond Ge."]}, "run_times": {"relaxation_and_ground_state": ["The learned potential PET-OMat, first guess at the structure, which DFT may not use (5 atoms): 11 s on 4 vCPUs (AMD EPYC).", "r²SCAN single point, 7 runs: from 9 s (5 atoms, 512 k-points, light settings) to 38 s (10 atoms, 256 k-points, spin-polarised, light settings) on 4 vCPUs (AMD EPYC), summing to 2.6 min.", "r²SCAN single point, 2 runs (10 atoms, spin-polarised): 14 s (256 k-points, light settings) and 27 s (576 k-points) on 16 vCPUs (AMD EPYC).", "r²SCAN relaxation (5 atoms, 512 k-points, spin-polarised, 5 steps): 29 s on 4 vCPUs (AMD EPYC).", "r²SCAN relaxation (10 atoms, 240 k-points, spin-polarised, 5 steps): 24 s on 16 vCPUs (AMD EPYC).", "r²SCAN single point with band energies (10 atoms, 576 k-points, bands at 250 k-points, spin-polarised): 53 s on 16 vCPUs (AMD EPYC).", "Together these used 45 vCPU-minutes."]}}